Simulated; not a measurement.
{"formula": "KCeCu2P2", "space_group": "P-3m1", "property": "plasma frequency and Fermi velocity", "method": {"name": "r²SCAN", "program": "The DFT code and BoltzTraP2 26.3.1", "known_error": "In our tests on 28 metals, its plasma frequencies missed the measured ones by 13% in the median and were mostly too high, most of all in the magnets Fe and FeSn, at 1.7 and 2.6 times the measured."}, "notes": ["BoltzTraP2 interpolated the bands from 1411 irreducible k-points. The sums over the Fermi surface are at 300 K, without spin–orbit coupling. The plasma frequency is Drude's, unscreened. All electrons are taken to have one mean free path λ, which isn't calculated. Correlations that make electrons heavier are left out.", "These are the figures of the magnetic order that is given, and can change much with that order.", "Where Ce's 4f states lie at the Fermi level, their correlation can make the real velocity and plasma frequency far lower.", "The remaining notes are on the crystal's structure and ground state.", "r²SCAN leaves the 4f electron of trivalent Ce at the Fermi level, which can make an insulator a metal. A partly filled 4f shell has several states in r²SCAN, and a calculation can end in one that is up to 0.1 eV per atom above the lowest.", "r²SCAN can give a metal moments that are too large, or that the real one lacks, and can choose the wrong order."], "caution": "Some of these results are doubtful; see the notes after them.", "values": {"plasma_frequency_eV": 0.93, "rms_fermi_velocity_1e5_m_per_s": 1.56, "resistivity_times_mean_free_path_1e-16_ohm_m2": 121, "lowest_plasma_frequency_eV": 0.08, "highest_plasma_frequency_eV": 1.13, "resistivity_times_mean_free_path_along_best_axis_1e-16_ohm_m2": 80.7, "resistivity_times_mean_free_path_along_worst_axis_1e-16_ohm_m2": null, "spin_polarisation_of_current_percent": 44}, "structure": {"cell": {"a": 4.055, "c": 8.856}, "sites": [["K", "1a", 0, 0, 0], ["Ce", "1b", 0, 0, 0.5], ["Cu", "2d", "1/3", "2/3", 0.2762], ["P", "2d", "1/3", "2/3", 0.7135]], "relaxed_in": "r²SCAN", "starting_structure": "a calculated one from the Alexandria database"}, "ground_state": {"method": "r²SCAN", "program": "dft", "energy_above_hull_meV_per_atom": 0, "magnetic_order": "ferromagnetic", "kind_of_order_is_decided_in_this_method": false}, "notes_on_the_results": {"notes": ["The plasma frequency is 1.13 eV in the ab plane and 0.08 along c, with a root mean square of 0.93.", "The resistivity times λ is 80.7 × 10⁻¹⁶ Ω m² in the ab plane and 13000 along c, with a harmonic mean of 121. A product of over 999 isn't given as a value, since it is only rough, and the k-mesh's noise can make it far too low.", "The mean plasma frequency is 0.79 eV for the majority spin and 0.49 eV for the minority spin, which add in squares. In these sums the two spins have 0.25 and 0.04 states per eV and atom, with root-mean-square velocities of 1.42 and 2.33 × 10⁵ m/s. With one relaxation time, the current's spin polarisation is 44%, in favour of the majority spin.", "A plasma frequency under 0.2 eV may be mostly the k-mesh's noise.", "In this method it has few carriers, whose number rests on a slight overlap of the bands, so these figures are only rough.", "The remaining notes are on the crystal's structure and ground state.", "The magnetic order is undecided, since the lowest states are too close to rank with confidence."]}, "run_times": {"this_property": ["r²SCAN single point with band energies, 8 runs (6 atoms, 882 k-points, spin-polarised): from 8 s (bands at 69 k-points) to 28 s (bands at 320 k-points) on 16 vCPUs (Intel Xeon), summing to 2.8 min.", "BoltzTraP2, band interpolation and Boltzmann transport, 4 runs (6 atoms, 7 bands): from 4 s (69 irreducible k-points) to 16 s (1,411 irreducible k-points) on 4 vCPUs (AMD EPYC), summing to 31 s.", "Together these used 47 vCPU-minutes."]}}